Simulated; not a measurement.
{"formula": "BaSnO3", "space_group": "Pm-3m", "property": "point defect", "of": {"defect": "K on Ba's site"}, "method": {"name": "DD-RSH-CAM supercell at one k-point, with the atoms relaxed from where r²SCAN left them after a search in PBEsol (or, for a state with two separate holes, where PBEsol+U then moved them), and corrected for its size, with r²SCAN's changes of energy in a larger supercell of 130 atoms", "program": "VASP 6.6.1, with our DFT code for the band gap and the permittivities, and pydefect 0.10.1 for the correction", "known_error": "Four deep acceptors' levels were 0.4 to 1.2 eV deeper than measured; those tests had no larger supercell and no relaxation in the hybrid. No level for a second hole on a separate O was checked against measurement."}, "notes": ["Charges from +1 to −1 were calculated, in a supercell of 60 atoms whose images lie 10.1 Å apart. There, at one mean-value k-point, away from Γ, VASP relaxed eight defect structures with PBEsol, and then, with r²SCAN, the best at each charge that the defect held. A relaxation stops, often at its first step in the second functional, once it is predicted to gain under 4 meV more in the first or 8 meV in the second, and that gain is counted. One that runs out of steps may have up to 50 meV left. The size correction (after Kumagai and Oba) uses a static permittivity of 18.3.", "The remaining notes are on the crystal's structure and ground state.", "The gap of an oxide of Zn, Cd, In or tetravalent Sn in r²SCAN is often half the real one."], "structure": {"cell": {"a": 4.131}, "sites": [["Ba", "1a", 0, 0, 0], ["Sn", "1b", 0.5, 0.5, 0.5], ["O", "3c", 0, 0.5, 0.5]], "relaxed_in": "r²SCAN", "starting_structure": "a measured one from the Crystallography Open Database"}, "values": {"host_band_gap_eV": 3.7, "stable_charges": [1, 0, -1], "further_charges_may_be_stable": true, "transition_levels": [{"charges": "+1/0", "above_valence_band_eV": 1.21, "below_conduction_band_eV": 2.49}, {"charges": "0/-1", "above_valence_band_eV": 1.31, "below_conduction_band_eV": 2.39}], "capture_of_a_carrier": {"charge_before": 0, "captures": "electron", "zero_phonon_line_eV": 2.39, "relaxation_energy_eV": 1.19, "mean_phonon_energy_meV": 48, "huang_rhys_factor": 24.9, "classical_barrier_to_nonradiative_capture_eV": 0.31, "emission_peak_if_radiative_eV": 1.21, "emission_width_at_300_K_eV": 0.66}}, "ground_state": {"method": "r²SCAN", "program": "our DFT code", "energy_above_hull_meV_per_atom": 0, "magnetic_order": "none"}, "notes_on_the_results": {"notes": ["VASP then relaxed the perfect cell and three of the defect's structures in DD-RSH-CAM, on the same lattice. The perfect cell's atoms hardly moved. The valence-band top is the perfect cell's highest level, moved by r²SCAN's step from its k-point to the true top, and the gap of 3.7 eV is DD-RSH-CAM's by our DFT code. These values leave out spin–orbit coupling, which hardly changes the ground state's gap. DD-RSH-CAM's share of exact exchange falls from 100% at short range to 23% at long range, which is the inverse of the crystal's electronic permittivity, and is half way between at 0.3 Å.", "With r²SCAN, VASP also relaxed the states that are stable or nearly so in a larger supercell, of 130 atoms whose images lie 13.1 Å apart, and corrected them likewise. That changed their energies by −0.01 eV at 0 and −0.01 eV at −1. DD-RSH-CAM wasn't run in that cell, and its energies at those charges are given the same changes.", "At a charge of +1, DD-RSH-CAM was also run on a state with two holes on separate O atoms and parallel spins, which PBEsol and r²SCAN seldom keep. For its structure, VASP relaxed the state at a charge of 0 in PBEsol with a Hubbard U of 7 eV on O's 2p shell. It then started a second hole on each of two likely O atoms nearby, in turn, and kept the lowest result. The atoms' moves as that hole settled were added to the structure that the hybrid has at 0, and the hybrid relaxed them from there. No energy here includes the U. That state takes the same change from the larger supercell as the state at a charge of 0. With its holes 5.0 Å apart, and both 2.9 Å from the defect, it lies 0.65 eV below the search's own state at a charge of +1, and so is the one that counts. The search's state has no spin, and holds both holes in an O–O bond of 1.53 Å, a peroxide. The search may have missed a peroxide on another pair of O atoms that is lower than either state. That would put the second hole's level further above the valence-band top, and could leave the charge between the two levels unstable. The separate holes were calculated on no other pair of O atoms, nor with opposed spins, so a state with two holes may lie lower than any here. Nor was a third hole started on a further O, which might add a level.", "As the Fermi level rises through the gap, the defect's charge goes from +1 to 0, then −1. (+1/0) lies 1.21 eV above the valence-band top and 2.49 eV below the conduction-band bottom. (0/−1) lies 1.31 eV above the valence-band top and 2.39 eV below the conduction-band bottom.", "Counting from the valence-band top, the study from r²SCAN's energies, in HSE06's gap of 2.5 eV, has (0/−1) at 0.52 eV. That puts (0/−1) 2.00 eV below HSE06's conduction-band bottom. That study's energy at a charge of 0 isn't plain r²SCAN's, whose self-interaction tends to spread a carrier. The trapped hole's energy is taken from its orbital, as calculated in the same structure without that carrier. That study's figures are by VASP.", "At a charge of −1, it has 12 O at 2.97 Å and 8 Sn at 3.56 Å, where Ba had 12 O at 2.92 Å and 8 Sn at 3.58 Å. At a charge of 0, with one unpaired electron and 82% of the atoms' spin on one O, it has 12 O at 2.93 to 3.00 Å and 6 Sn at 3.50 to 3.56 Å, where Ba had 12 O at 2.92 Å and 6 Sn at 3.58 Å. At a charge of +1, with two unpaired electrons and 84% of the atoms' spin on two O, it has 12 O at 2.87 to 3.04 Å and 2 Sn at 3.48 Å, where Ba had 12 O at 2.92 Å and 2 Sn at 3.58 Å.", "The defect's own relaxation in DD-RSH-CAM gained 0.01 eV at +1, 0.10 eV at 0 and 0.00 eV at −1. With self-interaction taken out, the study in r²SCAN traps a hole 0.52 eV from the valence-band top, at a charge of 0. Methods can differ by half an eV or more on such a carrier, even on one structure.", "At a charge of 0 the defect can capture an electron from the conduction-band bottom, which frees 2.39 eV. The atoms then move, by 2.7 amu^½ Å in mass-weighted distance, and give 1.19 eV to phonons, so the emission peaks at 1.21 eV. Of that relaxation, 0.38 eV is the correction for the cell's size, mostly for the ions' polarisation beyond it. The motion and its forces are only those within the cell. By the forces that set off that motion, the phonons' mean energy is 48 meV, and so the Huang–Rhys factor is 25. That makes the band 0.56 eV wide at half its height in the cold, and 0.66 eV at 300 K. The two states' parabolas cross 0.31 eV up, which is the classical barrier to capture without light. Any error in DD-RSH-CAM's gap passes into these energies. Stiff modes rule the phonons' mean energy, so the Huang–Rhys factor is a lower bound. This hybrid's light wasn't checked against measurement.", "Except in the state with two separate holes, each charge's spin was chosen in PBEsol, at a k-point that splits degenerate levels, so a higher one may be the true one. Only the nearest neighbours are listed, so longer bonds may be left out.", "The charge 0 is stable by only 0.05 eV, which is within this method's error, so it may not be stable at all. In the study in r²SCAN, the defect traps its first hole 0.29 eV more deeply than the perfect crystal does, and in the hybrid it binds its second 0.10 eV less deeply than its first. So the last hole at a charge of +1 may be bound hardly more deeply, if at all, than one that traps itself in the perfect crystal: it may belong or pass to the host, and that charge may not be stable. In our tests on nine oxides of Zn, Cd or main-group metals, DD-RSH-CAM's gap was always wider than the measured one, by 0.7 eV on average. So this gap may be too wide, and levels may lie nearer one edge or both than is given."]}, "run_times": {"this_property": ["Our DFT code, r²SCAN DFPT permittivity and Born charges with their ground state (5 atoms, 256 k-points, further k-points of its own for the field's response): 13 s on 4 vCPUs (AMD EPYC).", "Our DFT code, RPA@r²SCAN dielectric matrix at one q-point with its ground state (5 atoms, 2×2×2 k-mesh, 633 empty bands, 150 eV screening cutoff): 6 s on 4 vCPUs (AMD EPYC).", "Our DFT code, DD-RSH-CAM single point (5 atoms, 128 k-points): 9 s on 16 vCPUs (AMD EPYC).", "Our DFT code, r²SCAN single point (5 atoms, 128 k-points): 4 s on 4 vCPUs (AMD EPYC).", "Our DFT code, HSE06 single point (5 atoms, 128 k-points): 8 s on 16 vCPUs (AMD EPYC).", "Our DFT code, r²SCAN single point with band energies (5 atoms, 256 k-points, bands at 4 k-points): 4 s on 4 vCPUs (AMD EPYC).", "Our DFT code, r²SCAN DFPT Γ-point phonons, permittivity and Born charges with their ground state (5 atoms, 256 k-points, further k-points of its own for the field's response): 19 s on 4 vCPUs (AMD EPYC).", "pydefect, finite-size charge corrections, 18 runs: 2 to 4 s each on 4 vCPUs, summing to 47 s.", "Its runs, timed or not, include those on the perfect crystal, and the semilocal search for the defect's structures."]}}